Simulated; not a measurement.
{"formula": "Ce2US5", "space_group": "Pnma", "property": "effective masses", "method": {"name": "r²SCAN without spin–orbit coupling or phonons, as the bare bands' conductivity masses, averaged over each edge's carriers at 300 K", "program": "The DFT code and BoltzTraP2 26.3.1"}, "notes": ["A carrier's mass is the harmonic mean over directions.", "The distance to the next band is the least at one k-point, among the states within 0.1 eV of the edge.", "A density-of-states mass is that of one band with both spins which would hold as many carriers.", "The moments are held in their order, which a real crystal may have lost at 300 K. Another order, even of nearly the same energy, can halve or double a heavy mass.", "Values are capped at 50 mₑ. A heavier mass is only rough, and the interpolation's noise can make it far too light.", "In reality an actinide's 5f bands are much changed by spin–orbit coupling and by correlation, which are left out, so the figures for any edge that is made of them are only a rough guide.", "The remaining notes are on the crystal's structure and ground state.", "r²SCAN leaves the 4f electron of trivalent Ce at the Fermi level, which can make an insulator a metal. A partly filled 4f shell has several states in r²SCAN, and a calculation can end in one that is up to 0.1 eV per atom above the lowest.", "A partly filled 5f shell has several states in r²SCAN, and a calculation can end in one that is up to 0.1 eV per atom above the lowest, with another gap and another ranking of the magnetic orders.", "The ground state's moments on uranium are the spins alone, without the orbital moments that spin–orbit coupling brings. The real moments on uranium, and their order, may be quite different, or they may vanish.", "r²SCAN puts the filled 5f levels of uranium too high and the empty ones too low, so the real gap may be much wider than r²SCAN's.", "With spin–orbit coupling a gap in r²SCAN is usually too narrow, so it needn't be nearer the real one than the gap without.", "r²SCAN can choose the wrong magnetic order, or give one to a crystal that really has none."], "caution": "Some of these results are doubtful; see the notes after them.", "structure": {"cell": {"a": 11.921, "b": 8.212, "c": 7.551}, "sites": [["Ce", "8d", 0.1759, 0.0004, 0.0267], ["U", "4c", 0.009, 0.25, 0.5707], ["S", "4c", 0.0005, 0.25, 0.9554], ["S", "4c", 0.1873, 0.25, 0.3342], ["S", "4c", 0.2856, 0.25, 0.8076], ["S", "8d", 0.0938, 0.5397, 0.6633]], "relaxed_in": "r²SCAN", "starting_structure": "a calculated one from the Materials Project"}, "values": {"electron_mass_mₑ": 0.86, "electron_masses_by_direction_mₑ": {"along b": 0.56, "along a": 1.1, "along c": 1.2}, "electron_density_of_states_mass_mₑ": 0.51, "effective_density_of_conduction_states_at_300_K_per_cm3": 9.1e+18, "conduction_bottom_at": "Γ", "distance_to_the_next_conduction_band_of_its_spin_eV": 0.12, "distance_to_the_conduction_bottom_of_the_other_spin_eV": 0.5, "hole_mass_mₑ": 11, "hole_masses_by_direction_mₑ": {"along b": 4.8, "along c": 16, "along a": "over 50"}, "hole_density_of_states_mass_mₑ": 4.7, "effective_density_of_valence_states_at_300_K_per_cm3": 2.5e+20, "valence_top_at": "Γ", "distance_to_the_next_valence_band_of_its_spin_eV": 0.0, "distance_to_the_valence_top_of_the_other_spin_eV": 1.1}, "ground_state": {"method": "r²SCAN", "program": "dft", "energy_above_hull_meV_per_atom": 0, "magnetic_order": "ferromagnetic"}, "notes_on_the_results": {"notes": ["Spin–orbit coupling, which is left out, takes much of r²SCAN's gap, so the real masses may be far from these, and even several times lighter.", "Holes, whose edge lies at Γ: 4.84 mₑ along b, 16.5 along c and 72 along a, with a harmonic mean of 10.7. Their density-of-states mass, that of one band with both spins which would hold as many carriers as all their valleys do, is 4.66 mₑ. At the edge's own wavevector, the next band of its spin lies 0.04 eV lower. Among the states within 0.1 eV of the edge, that vertical distance falls to zero. The other spin's edge lies about 1.10 eV lower.", "The gap of these bands, 0.17 eV, is well under HSE06's, 1.49, so their edges may be other states than the real ones, or have other shapes.", "The conduction band may be cerium's 4f, which r²SCAN misplaces."], "on_the_method": {"known_error": "We have no test on magnets or on bands as narrow as its holes', whose masses depend strongly on the functional, and whose real carriers often hop as small polarons."}}, "run_times": {"this_property": ["r²SCAN single point with band energies, 3 runs (32 atoms, 72 k-points, bands at 24 k-points, spin-polarised): 17 to 22 min each on 16 vCPUs (AMD EPYC), summing to 59 min.", "r²SCAN single point with band energies, 7 runs (32 atoms, 72 k-points, spin-polarised): from 18 min (bands at 92 k-points) to 26 min (bands at 160 k-points) on 32 vCPUs (AMD EPYC), summing to 2.3 h.", "BoltzTraP2, band interpolation and Boltzmann transport (32 atoms, 24 bands, 168 irreducible k-points): 5 s on 4 vCPUs (AMD EPYC).", "Together these used 90 vCPU-hours."]}}